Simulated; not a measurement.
{"formula": "CaAcAsH2", "space_group": "Cmcm", "property": "orbital make-up of the electronic states", "method": {"name": "r²SCAN, with Löwdin's projections of the states", "program": "our DFT code", "known_error": "In our tests on 61 crystals, our DFT code and VASP agreed within 0.05 eV on a centre and 1 point on a share nine times in ten, but another choice of orbitals often changes a share by 10 to 60% of itself, and typically moves a centre by 0.1 eV, or by 0.3 for an early metal's d and 0.7 for a metal's p."}, "notes": ["Our DFT code projects the states on free atoms' orbitals, made orthogonal by Löwdin's method, and our own script averages over energy, so counts and shares are approximate.", "A shell's centre is the mean energy of the middle 80% of its filled states, over all its element's atoms, and its marks are the means around their 10% and 90% points. Its count includes its share of the bonds, so a formally empty shell has one too.", "Energies are from the valence-band top, and states are counted down to −12 eV, or −17 for Ac 6d, As 4s and As 4p. A shell may have gaps between its marks, so its centre is a mean and needn't be a level. Weight in a distant band can pull a mark far out, and the centre too.", "The shares of the highest filled and the lowest empty state are means over any states that are degenerate with them. Those within 0.3 eV can differ, since a flatter band nearby can outweigh that state.", "The rest of the states lies in shells that aren't named, such as most elements' outer s, or in no orbital, as between the atoms. Most metals' empty p shells aren't projected on, so their neighbours' counts and shares take in part of that weight.", "The empty d shell of Ca is projected on for the shares, and not for the counts.", "The d shells of Ca and Ac are wide enough to take in part of the neighbours' states, so their weight in the filled states can be too high.", "The f shell of Ac is empty in the free atom, so its count is mixed in from other states, and its weight in the filled states depends much on the projection.", "r²SCAN puts the empty f levels of Ac too low, so their share of the lowest empty states can be too high.", "The values leave out spin–orbit coupling."], "structure": {"cell": {"a": 4.202, "b": 12.181, "c": 7.647}, "sites": [["Ca", "4a", 0, 0, 0], ["Ac", "4c", 0, 0.2683, 0.25], ["As", "4c", 0, 0.5643, 0.25], ["H", "8f", 0, 0.1839, 0.5686]], "relaxed_in": "r²SCAN", "starting_structure": "a calculated one from the Alexandria database"}, "values": {"filled_shells": {"Ac 6d": {"electrons_per_atom": 1.9, "centre_eV": null, "lower_mark_eV": null, "upper_mark_eV": -1.6}, "Ac 5f": {"electrons_per_atom": 0.4, "centre_eV": -2.93, "lower_mark_eV": -7.4, "upper_mark_eV": -1.2}, "As 4s": {"electrons_per_atom": 1.6, "centre_eV": -10.02, "lower_mark_eV": -10.3, "upper_mark_eV": -9.6}, "As 4p": {"electrons_per_atom": 4.4, "centre_eV": -1.91, "lower_mark_eV": -3.0, "upper_mark_eV": -1.1}, "H 1s": {"electrons_per_atom": 1.2, "centre_eV": -4.18, "lower_mark_eV": -5.2, "upper_mark_eV": -2.9}}, "shares_within_0.3_eV_of_the_valence_band_top_percent": {"As 4p": 78, "H 1s": 7, "Ac 6d": 5, "Ca 3d": 4, "Ac 5f": 3, "the rest": 2}, "shares_within_0.3_eV_of_the_conduction_band_bottom_percent": {"Ac 6d": 38, "Ca 3d": 35, "Ac 5f": 9, "As 4s": 3, "As 4p": 3, "H 1s": 1, "the rest": 12}, "shares_of_the_highest_filled_state_percent": {"As 4p": 84, "H 1s": 8, "Ac 6d": 4, "Ac 5f": 2, "the rest": 2}, "shares_of_the_lowest_empty_state_percent": {"Ca 3d": 36, "Ac 6d": 29, "Ac 5f": 11, "As 4s": 5, "H 1s": 1, "the rest": 19}}, "ground_state": {"method": "r²SCAN", "program": "our DFT code", "energy_above_hull_meV_per_atom": 15, "magnetic_order": "none"}, "notes_on_the_results": {"notes": ["Part of Ac 6d lies far down, among the s bands, which pull its lower mark down to −7.5 eV, and can pull its centre too, which comes out at −3.47 eV, so neither is given as a value.", "The remaining notes are on the crystal's structure and ground state.", "At its size, the gap in r²SCAN is typically 20 to 40% too narrow, by our tests, and can be under half the real one."]}, "run_times": {"this_property": ["Our DFT code, r²SCAN single point with density of states, 2 runs (10 atoms, 256 k-points, 1,568-point k-mesh for the density of states): 35 to 45 s each on 16 vCPUs (Intel Xeon).", "Of these, the runs added for the analysis of the shells (methods run: r²SCAN) used 12 vCPU-minutes.", "Of these, the runs added for the analysis of the band edges (methods run: r²SCAN) used 9.3 vCPU-minutes.", "A calculation may also rest on runs that weren't added for it."]}}